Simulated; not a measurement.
{"material": "amorphous Zr₇₀La₃₀ oxynitride with 20% N", "nominal_atomic_percent": {"La": 11.19, "N": 12.54, "O": 50.17, "Zr": 26.1}, "how_its_cells_were_made": "The learned potential PET-MAD-S 1.6 cooled 6 melts of about 101 atoms (starting temperature 4100 to 4400 K) at 89 to 280 K/ps, with its pressure corrected to DFT's, to 45% of their starting temperature, and then to 300 K in a few ps. VASP, in r²SCAN+rVV10 without spin, then relaxed each glass's atoms and volume at 0 K. Springs kept the hot anions from pairing. So fast a quench leaves more disorder than a real glass has, and the composition may really crystallise or unmix.", "cells": 6, "density": {"method": "The volume that VASP's r²SCAN+rVV10 gave after the learned potential's quench.", "known_error": "It was 4% from the measured density (root mean square) in 45 oxide glasses and dense films.", "g_per_cm3": 5.77}, "thermal_conductivity": {"method": "Calculated by the harmonic theory of Allen and Feldman, in r²SCAN+rVV10 without spin, by our plane-wave PAW DFT code. That relaxed each cell's atoms again at its volume, to 0.003 eV/Å, and found its force constants by perturbation theory, at 500 eV and Γ. They were interpolated to 4×4×4 wavevectors, with the long-ranged forces of the Born charges. A mode's diffusivity sums its couplings to the others by the heat flux, and we gave that sum's delta function a Gaussian's standard deviation of 1 meV, which is four spacings of the lower half of the modes. The modes have Bose–Einstein statistics, and the structure is frozen at every temperature. Anharmonicity, the long free paths of sound waves, any electrons' heat and a film's interfaces are left out.", "known_error": "It usually reads low, and it failed its check on films. For about 55 bulk oxide glasses at room temperature, it gave a median 0.8 of the measured value, and 0.65 to 1.1 for eight in ten. About a quarter of those were measured as diffusivities, which we multiplied by our own heat capacities. For 19 oxide and nitride films the median was 0.8 too, but that range was 0.5 to 1.6, and it predicted the changes between one laboratory's films no better than assuming none. In–Zn and In–Ga–Zn oxides read 0.45 to 0.75, and no oxide of Hf or Zr could be checked. Other temperatures are nearly unchecked, and the cold values can be much lower still, as Si₃N₄'s was at 100 K.", "numerical_tests": "In tests on three to fourteen oxide cells each, other k-points, a higher cutoff or HSE06 moved the value at 300 K by under 2%. Twice the atoms moved Al₂O₃'s by 2%, and SiO₂'s by −1 ± 8%. VASP's force constants, with our own sum, agreed within 3% in two cells.", "at_300_k_w_per_m_k": 0.859, "its_standard_error_over_the_cells": 0.02, "by_cell_at_300_k_w_per_m_k": {"1": 0.833, "2": 0.798, "3": 0.899, "4": 0.881, "5": 0.909, "6": 0.836}, "thermal_diffusivity_at_300_k_mm2_per_s": 0.373, "by_temperature_w_per_m_k": {"100 K": 0.441, "150 K": 0.608, "200 K": 0.724, "250 K": 0.804, "300 K": 0.859, "400 K": 0.926, "500 K": 0.961, "600 K": 0.982}}, "minimum_thermal_conductivity": {"method": "Cahill and Pohl's formula, for comparison, with the speeds of sound from Voigt's averages of VASP's r²SCAN+rVV10 elastic constants. For those a learned potential proposed how the ions follow a strain.", "known_error": "For about 75 oxides and nitrides, the value at 300 K was a median 1.0 times the measured one, and 0.7 to 1.6 for eight in ten. Such cells' Young's moduli average about a fifth under the measured ones, so the speeds are probably a tenth low.", "longitudinal_and_transverse_speeds_km_per_s": [5.42, 2.78], "at_300_k_w_per_m_k": 0.93, "at_high_temperature_w_per_m_k": 1.0}, "thermodynamics": {"method": "Our harmonic sums over the same r²SCAN+rVV10 modes of our DFT code, at constant volume.", "known_error": "They weren't checked against measurements. They leave out anharmonicity, expansion, the glass transition and the configurational entropy.", "heat_capacity_j_per_g_k": {"100 K": 0.171, "150 K": 0.257, "200 K": 0.321, "250 K": 0.367, "300 K": 0.399, "400 K": 0.439, "500 K": 0.461, "600 K": 0.474}, "vibrational_entropy_at_300_k_j_per_k_and_mole_of_atoms": 21.2, "zero_point_energy_mev_per_atom": 62.5}, "vibrations": {"method": "Our sums over the same harmonic r²SCAN+rVV10 modes and Allen–Feldman diffusivities of our DFT code, with the cells pooled. A participation ratio is 1 where all atoms share a mode's energy equally.", "known_error": "They weren't checked against measurements. In four cells of various glasses, VASP's wavenumbers agreed within about 5 cm⁻¹ (root mean square). So small a cell describes the lowest band poorly, and overstates a localised mode's participation ratio.", "columns": ["per cent of the modes", "their mean diffusivity in mm²/s", "per cent of the conductivity at 300 K", "their mean participation ratio at Γ", "per cent of the infrared intensity at Γ, by the Born charges of every cell"], "by_wavenumber_per_cm": {"0 to 50": [1.8, 0.889, 5.6, 0.18, 0.3], "50 to 100": [7.8, 0.545, 14.4, 0.22, 1.2], "100 to 150": [10.3, 0.455, 15.5, 0.3, 2.7], "150 to 200": [9.6, 0.407, 12.6, 0.37, 4.4], "200 to 250": [9.5, 0.344, 10.1, 0.4, 7.1], "250 to 300": [9.1, 0.317, 8.5, 0.4, 12.0], "300 to 350": [8.4, 0.307, 7.2, 0.4, 17.6], "350 to 400": [7.7, 0.307, 6.2, 0.36, 14.7], "400 to 450": [7.3, 0.318, 5.7, 0.34, 12.6], "450 to 500": [7.2, 0.291, 4.7, 0.31, 9.1], "500 to 550": [6.2, 0.299, 3.8, 0.31, 7.9], "550 to 600": [4.5, 0.284, 2.4, 0.28, 4.9], "600 to 650": [2.8, 0.268, 1.3, 0.26, 1.4], "650 to 700": [3.3, 0.253, 1.3, 0.23, 1.6], "700 to 750": [2.6, 0.185, 0.7, 0.16, 1.1], "750 to 800": [1.4, 0.104, 0.2, 0.07, 0.8], "800 to 850": [0.5, 0.039, 0.0, 0.03, 0.5], "850 to 900": [0.1, 0.041, 0.0, 0.02, 0.1]}}, "dielectric_response": {"method": "Perturbation theory in r²SCAN+rVV10 by our DFT code, on a shifted 2×2×2 mesh, with the ions' part from the harmonic modes at Γ. One soft mode can dominate that part in a cell, so these are medians over every cell.", "known_error": "These weren't themselves checked against measurements. In 356 oxide cells both constants were a median 2% above those of a method in VASP, whose static constant erred by about 25% against measured oxides. That one was 1.6 to 1.8 times too high for five of nine films with much La or Zr, and only 0.4 to 0.6 of the four highest measured constants, those of Nb₂O₅, SrTa₂O₆, LaLuO₃ and a bismuth borate.", "electronic_dielectric_constant": 5.18, "static_dielectric_constant": 27.8, "mean_born_charges_e": {"La": 4.31, "N": -3.28, "O": -2.7, "Zr": 4.91}}, "notes_on_the_results": {"remarks": ["1 of the 6 melts showed Bragg peaks at first, and ended amorphous only when cooled again, faster."]}, "run_times": ["r²SCAN+rVV10 relaxation, perturbation theory with a field and Allen–Feldman sums in our DFT code, 6 runs (99 to 102 atoms): 561 to 752 s each on 16 vCPUs (AMD EPYC)."]}